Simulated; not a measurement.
{"formula": "Ga4Sb3As", "space_group": "I-42m", "property": "point defect", "of": {"defect": "Sb vacancy", "site": ["Sb", "4d", 0, 0.5, 0.25]}, "method": {"name": "r²SCAN+rVV10 supercell at one k-point, searched from several starting structures in PBEsol, corrected for its size, and set against HSE06's band edges", "program": "VASP 6.6.1, with our DFT code for the band edges and the permittivity, and pydefect 0.10.1 for the correction", "known_error": "Seven anion vacancies' levels were 0.6 eV from measured ones on average; formation energies were 0.5 eV off for Schottky and Frenkel pairs, nearly all in halides, and a like calculation of neutral oxygen vacancies was 0.8 eV off."}, "notes": ["The remaining notes are on the crystal's structure and ground state.", "Without spin–orbit coupling, a narrow gap in r²SCAN+rVV10 of a compound of Sb, Te, Hg or Tl can be too wide as well as too narrow.", "With spin–orbit coupling a gap in r²SCAN+rVV10 is usually too narrow, so it needn't be nearer the real one than the gap without."], "structure": {"cell": {"a": 5.991, "c": 11.97}, "sites": [["Ga", "8i", 0.2371, 0.2371, 0.3794], ["Sb", "2a", 0, 0, 0], ["Sb", "4d", 0, 0.5, 0.25], ["As", "2b", 0, 0, 0.5]], "relaxed_in": "r²SCAN+rVV10", "starting_structure": "a calculated one from the Open Quantum Materials Database"}, "values": {"host_band_gap_eV": 0.87, "stable_charges": [1, -1], "transition_levels": [{"charges": "+1/-1", "above_valence_band_eV": 0.2, "below_conduction_band_eV": 0.67}], "formation_energy_with_fermi_level_at_valence_band_top_eV": {"+3": 3.08, "+2": 2.97, "+1": 2.31, "-1": 2.71, "-2": 3.64, "-3": 4.59}, "formation_energy_with_fermi_level_in_mid_gap_eV": 2.27, "growth_for_these_energies": {"favours_the_defect": "most", "chemical_potentials_from_elements_at_0_K_eV": {"Sb": -0.41}, "in_equilibrium_with": ["the phases into which the crystal would decompose, in its place", "elemental Ga", "solid GaAs from the Materials Project"]}, "opposite_growth": {"chemical_potentials_from_elements_at_0_K_eV": {"Sb": 0.0}, "in_equilibrium_with": ["the phases into which the crystal would decompose, in its place", "elemental Sb"], "adds_to_formation_energy_eV": 0.41}}, "ground_state": {"method": "r²SCAN+rVV10", "program": "our DFT code", "energy_above_hull_meV_per_atom": 15, "magnetic_order": "none"}, "notes_on_the_results": {"notes": ["Charges from +3 to −3 were calculated, in a supercell of 48 atoms whose images lie 11.2 Å apart. There, at one mean-value k-point, away from Γ, VASP relaxed 21 defect structures with PBEsol, and then, with r²SCAN+rVV10, the best at each charge that the defect held. A relaxation stops, often at its first step in the second functional, once it is predicted to gain under 4 meV more in the first or 8 meV in the second, and that gain is counted. One that runs out of steps may have up to 50 meV left. The size correction (after Kumagai and Oba) uses a static permittivity of 14.6, from our DFT code's perturbation theory with r²SCAN. That functional gives this crystal a direct gap of only 0.52 eV, so the permittivity is a rough one, from a coarse k-mesh that avoids the points of high symmetry. Of two sites it is on the one that is lowest at a charge of +3, by 0.03 eV in PBEsol. Its other charges were started only there, and on another site its levels may differ.", "Aligned by the mean electrostatic potential, HSE06's valence-band top lies 0.14 eV below r²SCAN+rVV10's, and its conduction-band bottom 0.23 eV above r²SCAN+rVV10's, whose gap is 0.50 eV with the supercell's settings. These values leave out spin–orbit coupling, which narrows the ground state's gap by 0.19 eV. Unless it is said below, a deep level stays put while those edges move, so its depth changes by that edge's shift.", "The level (+1/−1) takes more than one electron at once (negative U), and there the charge 0 lies 0.18 eV higher by a hydrogen-like estimate.", "At a charge of +1, its 4 nearest Ga (at first 2.63 Å away) move by up to 0.4 Å outwards and 0.6 Å inwards. At a charge of −1, its 4 nearest Ga (at first 2.63 Å away) move about 0.5 Å inwards.", "At a charge of −3 it or the atoms near it can rearrange, but the best such structure that was found misses being stable by 0.13 eV where it comes nearest: its 4 nearest Ga (at first 2.63 Å away) move about 0.75 Å inwards.", "These energies put the crystal 15 meV per atom above its competing phases of other formulas, which is within the functional's error, so it is taken as level with them, which narrows the chemical potentials' range or fixes them.", "At a charge of +2, where it isn't stable, the last carriers may be the band's own, which only so small a cell holds near the defect. The size correction reaches 1.7 eV, so the energy at a charge of −3 is less sure."]}, "run_times": {"this_property": ["Our DFT code, r²SCAN single point, 2 runs (8 atoms): 8 s (75 k-points) and 8 s (200 k-points) on 4 vCPUs (Intel Xeon 6975P-C).", "Our DFT code, r²SCAN single point with band energies, 3 runs (8 atoms): from 7 s (147 k-points, bands at 3 k-points) to 19 s (147 k-points, bands at 70 k-points) on 4 vCPUs, summing to 34 s.", "Our DFT code, HSE06 single point with band energies (8 atoms, 75 k-points, bands at 1 k-point): 43 s on 16 vCPUs (AMD EPYC).", "Our DFT code, r²SCAN DFPT permittivity and Born charges with their ground state (8 atoms, 75 k-points): 12 min on 4 vCPUs (AMD EPYC).", "Our DFT code, r²SCAN DFPT Γ-point phonons with their ground state (8 atoms, 75 k-points): 5.8 min on 16 vCPUs (AMD EPYC).", "pydefect, finite-size charge corrections, 24 runs: 2 to 4 s each on 4 vCPUs, summing to 54 s.", "Its runs, timed or not, include those on the perfect crystal, and any on an element, but not those behind its hull of competing phases."]}}